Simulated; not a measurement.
{"formula": "Ta2Rh9Cu", "space_group": "P4/mmm", "property": "plasma frequency and Fermi velocity", "method": {"name": "r²SCAN", "program": "The DFT code and BoltzTraP2 26.3.1", "known_error": "In our tests on 28 metals, its plasma frequencies missed the measured ones by 13% in the median and were mostly too high, most of all in the magnets Fe and FeSn, at 1.7 and 2.6 times the measured."}, "notes": ["BoltzTraP2 interpolated the bands from 1944 irreducible k-points. The sums over the Fermi surface are at 300 K, without spin–orbit coupling. The plasma frequency is Drude's, unscreened. All electrons are taken to have one mean free path λ, which isn't calculated. Correlations that make electrons heavier are left out."], "structure": {"cell": {"a": 3.842, "c": 11.456}, "sites": [["Ta", "2g", 0, 0, 0.3276], ["Rh", "1c", 0.5, 0.5, 0], ["Rh", "2e", 0, 0.5, 0.5], ["Rh", "2h", 0.5, 0.5, 0.3325], ["Rh", "4i", 0, 0.5, 0.1641], ["Cu", "1a", 0, 0, 0]], "relaxed_in": "r²SCAN", "starting_structure": "a calculated one from the Alexandria database"}, "values": {"plasma_frequency_eV": 4.76, "rms_fermi_velocity_1e5_m_per_s": 3.77, "resistivity_times_mean_free_path_1e-16_ohm_m2": 9.4, "lowest_plasma_frequency_eV": 3.9, "highest_plasma_frequency_eV": 5.13, "resistivity_times_mean_free_path_along_best_axis_1e-16_ohm_m2": 8.18, "resistivity_times_mean_free_path_along_worst_axis_1e-16_ohm_m2": 13.4}, "ground_state": {"method": "r²SCAN", "program": "dft", "energy_above_hull_meV_per_atom": 27, "magnetic_order": "none"}, "notes_on_the_results": {"notes": ["The plasma frequency is 5.13 eV in the ab plane and 3.90 along c, with a root mean square of 4.76. On their own k-mesh, these sums have 0.86 states per eV and atom at the Fermi level.", "The resistivity times λ is 8.18 × 10⁻¹⁶ Ω m² in the ab plane and 13.4 along c, with a harmonic mean of 9.40."]}, "run_times": {"this_property": ["r²SCAN single point with band energies (12 atoms, 256 k-points, bands at 56 k-points): 26 s on 4 vCPUs (Intel Xeon).", "r²SCAN single point with band energies, 10 runs (12 atoms, 256 k-points): from 11 s (bands at 126 k-points) to 43 s (bands at 767 k-points) on 16 vCPUs, summing to 4.0 min.", "BoltzTraP2, band interpolation and Boltzmann transport, 5 runs (12 atoms, 15 bands): from 4 s (56 irreducible k-points) to 36 s (1,944 irreducible k-points) on 4 vCPUs (AMD EPYC), summing to 61 s.", "Together these used 70 vCPU-minutes."]}}